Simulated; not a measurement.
{"formula": "TlNi3O6", "space_group": "C2/m", "property": "magnetic ground state among collinear orders", "method": {"name": "r²SCAN+U (U = 2.4 eV on Ni)", "program": "dft", "known_error": "On oxides and halides with a U in our tests, it told rightly whether a magnet has a net moment or is an antiferromagnet in 158 of 184, missed measured ordered moments by 0.3 μB on average, and gave an order to 10 of 11 that really have none. Its competing phases and elements may have used any of our builds. Put on one zero, their energies agreed within 0.13 meV per atom in nine of ten, but about one magnetic run in fifty ended in another state."}, "notes": ["The moments are spins alone, and a site's is that within a sphere whose radius is about 0.4 of its atom's shortest bond.", "A label such as Ni1 counts that element's sites, in the structure's order.", "The values with spin–orbit coupling rest on a further run, with no atom moved and the spins started along c. All the others leave it out.", "In our tests on oxides, the gap in r²SCAN with a U missed measured ones by 0.5 eV on average, and was about as often too wide as too narrow."], "caution": "Some of these results are doubtful; see the notes after them.", "values": {"magnetic_order": "ferromagnetic", "kind_of_order_is_decided_in_this_method": false, "net_moment_μB_per_formula_unit": 3.0, "magnetisation_T": 0.3, "site_moments_μB": {"Ni1": 1.01, "Ni2": 0.98, "O1": 0.1, "O2": -0.08}, "with_spin_orbit": {"sizes_of_spin_moments_μB": {"Ni": 0.98}, "net_spin_moment_μB_per_formula_unit": 3.0}, "without_it_on_the_same_k_points": {"sizes_of_spin_moments_μB": {"Ni": 0.99}, "net_spin_moment_μB_per_formula_unit": 3.0}, "list_of_orders": [{"order": "spins opposed in none of the Ni2–Ni2 pairs at 2.86 Å, none of the Ni1–Ni2 pairs at 2.87 Å and all of the Ni1–Ni1 pairs at 5.62 Å", "energy_meV_per_magnetic_atom": 0.0}, {"order": "parallel spins", "energy_meV_per_magnetic_atom": 0}, {"order": "spins opposed in none of the Ni2–Ni2 pairs at 2.86 Å, half of the Ni1–Ni2 pairs at 2.87 Å and half of the Ni1–Ni1 pairs at 5.62 Å", "energy_meV_per_magnetic_atom": 2.4}, {"order": "spins opposed in all of the Ni2–Ni2 pairs at 2.86 Å, half of the Ni1–Ni2 pairs at 2.87 Å and all of the Ni1–Ni1 pairs at 5.62 Å", "energy_meV_per_magnetic_atom": 5.1}]}, "structure": {"cell": {"a": 4.965, "b": 8.728, "c": 5.62, "beta": 104.97}, "sites": [["Tl", "2a", 0, 0, 0], ["Ni", "2d", 0, 0.5, 0.5], ["Ni", "4h", 0, 0.1641, 0.5], ["O", "4i", 0.2072, 0, 0.708], ["O", "8j", 0.2298, 0.3429, 0.676]], "relaxed_in": "r²SCAN+U (U = 2.4 eV on Ni)", "starting_structure": "a calculated one, made by putting other elements into a structure from the Materials Project or the Crystallography Open Database and relaxing it with the learned potential PET-OMat"}, "ground_state": {"method": "r²SCAN+U", "program": "dft", "energy_above_hull_meV_per_atom": 79}, "notes_on_the_results": {"notes": ["By their coarse meshes of k-points, the list's energies can be several meV off.", "The magnetic order is undecided, since the lowest states are too close to rank with confidence. One of them has opposed spins and no net moment, and the values are for another.", "This is the lowest state found from 15 collinear starts. The list's distances and energies, per Ni, are from rougher runs with fewer k-points, on the structure relaxed from parallel spins. With the full k-points, and relaxed only where that promised a gain, the best other state lies within 0.1 meV per Ni of it. The gap depends on the order: in r²SCAN+U and on the same k-points, another state, with opposed spins and no net moment, has a gap that is 0.20 eV wider. The list leaves out further states, from +3.6 up.", "The electrons with a U may settle in several states, and this is the lowest that a search found in this cell."]}}